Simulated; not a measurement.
{"material": "amorphous Si₆₄Al₃₁Mg₅ oxide", "family": "silicate glasses and oxynitrides", "design": {"base": "Si", "second": "Al", "second_percent": 31, "third": "Mg", "third_percent": 5, "fourth": null, "fourth_percent": 0, "nitrogen": 0}, "nominal_atomic_percent": {"Al": 11.09, "Mg": 1.79, "O": 64.22, "Si": 22.9}, "method": "One cell of this glass, which learned potentials quenched from the melt and DFT then relaxed. One cell's values scatter about the glass's. Springs kept the hot anions from pairing. So fast a quench leaves more disorder than a real glass has, and the composition may really crystallise or unmix. VASP then calculated the cells in r²SCAN+rVV10 at one k-point, without spin. A cell counts as relaxed if no force is over 0.15 eV/Å. A learned potential proposes how the ions follow a strain or a field, and directions in which it slides are pinned. That can leave one cell's modulus a fifth too high. The moduli are Voigt's averages, an upper bound. Neighbours are counted within 1.32 times the cation's usual distance to its three nearest anions, and their means are over the cations. The mean bond length averages each kind of bond's median. The formation energy is from the elements' crystals and molecules, whose runs had their own cutoff and k-meshes, with no correction. The electrons' responses are plain r²SCAN's. The spectrum is of independent electrons on a finer mesh, with the empty bands raised by HSE06's shift. Tauc's line is fitted where α is 30,000 to 200,000 per cm, and no gap is given where it ends well below the cells' lowest transitions. The index is at 633 nm, from ε∞ in a finite field, with that spectrum's dispersion.", "check_against_measurements": {"summary": "Against measurements on dense films and bulk glasses of oxides and oxynitrides, this method's mean error, and its root-mean-square error in a change, were: density 1% low and 5% (45 cases); Young's modulus 18% low and 21% (29 cases); index 1% high and 3% (34 cases); dielectric constant κ 3% low and 37% (76 cases); Tauc gap 13% low and 23% (31 cases, and 1 with no value). Over amorphous materials of all sorts, they were 1% high and 2% for 50 bond lengths, and 1% high and 13% for 53 coordination numbers. No formation energy or thermal conductivity was compared.", "properties": {"density": {"bar": "met", "least_change_taken_as_resolved": "12%"}, "Young's modulus": {"bar": "missed, with an error in a change of 21% (23% among films), against a bar of 11% and 64% for predicting no change", "least_change_taken_as_resolved": "26%"}, "refractive index": {"bar": "missed, with an error in a change of 4.1% among films, against a bar of 3.5% and 19% for predicting no change", "least_change_taken_as_resolved": "7%"}, "dielectric constant κ": {"bar": "missed, with an error in a change of 37% (45% among films), against a bar of 15% and 90% for predicting no change", "least_change_taken_as_resolved": "57%"}, "Tauc gap": {"bar": "missed, with an error in a change of 23%, against a bar of 9% and 39% for predicting no change", "least_change_taken_as_resolved": "26%"}, "mean bond length": {"bar": "missed, with an error in a change of 2.7% among films, against a bar of 2% and 22% for predicting no change", "least_change_taken_as_resolved": "4%"}, "mean coordination number": {"bar": "missed, with an error in a change of 13% (15% among films), against a bar of 10% and 69% for predicting no change", "least_change_taken_as_resolved": "17%"}}}, "atoms_in_the_cell": {"Al": 10, "Mg": 2, "O": 63, "Si": 23}, "density_g_per_cm3": 2.416, "youngs_modulus_gpa": 81.714, "mean_coordination": 4.029, "mean_bond_length_angstrom": 1.684, "formation_energy_ev_per_atom": -2.999, "static_dielectric_constant": 4.994, "refractive_index": 1.516, "tauc_gap_ev": 6.436, "bulk_modulus_gpa": 57.98, "shear_modulus_gpa": 32.295, "electronic_dielectric_constant": 2.271, "hse06_gap_between_levels_at_gamma_ev": 5.4, "failures": [], "structure_from_the_learned_potential": {"cubic_cell_side_angstrom": 11.105, "positions_angstrom": {"Al": [[9.795, 5.217, 6.03], [2.554, 8.35, 5.411], [4.438, 1.972, 2.791], [3.199, 10.364, 9.186], [2.356, 7.566, 0.098], [1.113, 0.606, 2.892], [9.125, 9.54, 9.769], [5.842, 0.964, 8.317], [5.216, 7.786, 3.711], [0.142, 2.64, 1.518]], "Mg": [[7.812, 9.153, 1.29], [0.589, 9.878, 7.441]], "O": [[1.491, 4.258, 4.749], [7.565, 10.04, 9.038], [8.662, 2.831, 3.071], [5.003, 10.387, 8.859], [2.657, 3.091, 10.597], [3.963, 8.97, 4.371], [0.821, 8.881, 5.702], [9.942, 3.792, 5.122], [6.789, 1.412, 4.173], [6.027, 9.151, 11.013], [8.373, 8.816, 3.054], [2.898, 2.254, 3.646], [2.357, 6.772, 4.82], [1.204, 6.865, 8.211], [0.008, 2.089, 3.353], [9.82, 6.65, 1.425], [2.103, 10.67, 3.839], [5.184, 3.533, 2.931], [4.314, 1.884, 0.921], [11.019, 8.205, 3.325], [10.398, 5.118, 7.585], [2.673, 8.592, 9.576], [4.674, 6.164, 3.566], [1.689, 1.573, 1.421], [2.837, 0.325, 10.48], [3.817, 6.375, 8.52], [2.267, 11.006, 7.755], [10.949, 6.379, 5.139], [5.676, 6.288, 6.691], [6.112, 1.599, 9.936], [8.335, 6.092, 6.179], [5.927, 3.911, 0.118], [9.089, 10.355, 0.246], [0.645, 4.096, 0.819], [9.126, 1.275, 5.214], [8.556, 8.033, 10.682], [6.736, 7.706, 4.818], [8.086, 5.442, 10.98], [6.658, 1.821, 1.496], [4.045, 4.077, 5.184], [3.711, 8.198, 0.924], [6.208, 5.361, 9.098], [6.924, 1.067, 6.921], [2.446, 5.849, 10.96], [9.338, 8.502, 5.456], [10.471, 9.632, 8.768], [7.443, 10.23, 5.245], [0.884, 5.931, 2.762], [5.703, 6.535, 0.282], [4.289, 1.577, 7.826], [2.309, 2.189, 6.185], [11.004, 10.772, 2.113], [10.399, 6.327, 9.945], [3.883, 0.103, 5.68], [10.024, 1.718, 0.75], [6.565, 4.924, 4.692], [1.019, 4.46, 9.307], [3.05, 8.434, 7.062], [5.938, 8.337, 2.235], [5.919, 7.94, 8.675], [0.919, 7.96, 0.918], [8.469, 0.314, 2.417], [4.595, 0.238, 3.082]], "Si": [[9.734, 2.493, 4.267], [2.702, 3.192, 4.954], [6.88, 6.189, 5.631], [0.165, 5.689, 8.744], [3.679, 10.646, 4.172], [8.019, 8.891, 4.555], [7.612, 1.632, 2.77], [5.262, 7.99, 0.817], [0.108, 7.202, 2.049], [1.716, 4.43, 10.76], [2.678, 7.492, 8.299], [5.822, 2.32, 0.206], [2.803, 1.668, 0.208], [3.18, 0.989, 6.861], [10.767, 8.062, 4.891], [1.241, 5.774, 4.317], [6.503, 5.31, 10.696], [5.412, 6.471, 8.258], [9.232, 6.6, 11.01], [7.557, 0.739, 5.485], [5.083, 4.672, 4.044], [9.729, 0.242, 1.335], [6.186, 9.348, 9.383]]}}, "structure_relaxed_by_dft": {"cubic_cell_side_angstrom": 11.067, "positions_angstrom": {"Al": [[9.769, 5.205, 6.015], [2.552, 8.335, 5.403], [4.424, 1.952, 2.772], [3.186, 10.311, 9.142], [2.338, 7.564, 0.109], [1.126, 0.601, 2.89], [9.09, 9.493, 9.742], [5.814, 0.962, 8.285], [5.198, 7.759, 3.69], [0.144, 2.63, 1.514]], "Mg": [[7.765, 9.117, 1.287], [0.576, 9.873, 7.419]], "O": [[1.486, 4.246, 4.718], [7.548, 9.992, 8.991], [8.64, 2.835, 3.059], [4.979, 10.353, 8.805], [2.675, 3.091, 10.568], [3.969, 8.935, 4.366], [0.825, 8.862, 5.704], [9.922, 3.783, 5.11], [6.754, 1.432, 4.165], [5.984, 9.126, 10.957], [8.365, 8.768, 3.034], [2.883, 2.224, 3.627], [2.364, 6.754, 4.823], [1.187, 6.852, 8.181], [0.02, 2.078, 3.346], [9.766, 6.624, 1.449], [2.104, 10.617, 3.844], [5.158, 3.514, 2.896], [4.303, 1.849, 0.916], [10.99, 8.194, 3.326], [10.34, 5.105, 7.579], [2.676, 8.553, 9.556], [4.651, 6.142, 3.529], [1.682, 1.558, 1.411], [2.823, 0.317, 10.428], [3.795, 6.325, 8.486], [2.253, 10.968, 7.723], [10.913, 6.365, 5.128], [5.643, 6.253, 6.641], [6.105, 1.574, 9.901], [8.31, 6.078, 6.147], [5.868, 3.896, 0.11], [9.047, 10.31, 0.251], [0.649, 4.086, 0.819], [9.098, 1.259, 5.19], [8.506, 7.992, 10.647], [6.711, 7.678, 4.788], [8.043, 5.406, 10.968], [6.649, 1.824, 1.486], [4.04, 4.051, 5.161], [3.679, 8.191, 0.963], [6.202, 5.338, 9.052], [6.901, 1.063, 6.905], [2.447, 5.85, 10.941], [9.301, 8.488, 5.453], [10.44, 9.577, 8.748], [7.392, 10.197, 5.205], [0.896, 5.933, 2.746], [5.654, 6.516, 0.264], [4.271, 1.599, 7.807], [2.282, 2.181, 6.161], [10.972, 10.728, 2.12], [10.369, 6.292, 9.943], [3.892, 0.111, 5.67], [9.985, 1.708, 0.75], [6.553, 4.898, 4.648], [1.04, 4.448, 9.271], [3.059, 8.413, 7.049], [5.935, 8.316, 2.22], [5.883, 7.907, 8.623], [0.883, 7.958, 0.898], [8.44, 0.307, 2.427], [4.601, 0.224, 3.065]], "Si": [[9.711, 2.485, 4.256], [2.689, 3.176, 4.93], [6.858, 6.163, 5.591], [0.163, 5.671, 8.727], [3.687, 10.604, 4.165], [7.99, 8.859, 4.532], [7.588, 1.634, 2.765], [5.229, 7.972, 0.812], [0.097, 7.196, 2.045], [1.728, 4.426, 10.73], [2.669, 7.457, 8.273], [5.8, 2.303, 0.202], [2.796, 1.656, 0.199], [3.168, 0.996, 6.844], [10.731, 8.048, 4.889], [1.246, 5.767, 4.303], [6.464, 5.286, 10.655], [5.387, 6.434, 8.209], [9.187, 6.565, 10.992], [7.524, 0.739, 5.466], [5.066, 4.652, 4.01], [9.696, 0.231, 1.339], [6.162, 9.312, 9.328]]}}, "run_times": ["melt and quench on the learned potential PET-MAD-S 1.6 (with VASP's single points, to correct its pressure), 6 runs (98 to 103 atoms): 5,614 to 14,875 s each on 4 vCPUs (AMD EPYC).", "r²SCAN+rVV10 relaxation in VASP, 6 runs (98 to 103 atoms): 253 to 376 s each on 16 vCPUs (AMD EPYC, Intel Xeon).", "r²SCAN response to a field in VASP, 4 runs (98 to 103 atoms): 620 to 1,211 s each on 16 vCPUs (AMD EPYC, Intel Xeon).", "r²SCAN response to a field in VASP (again, by damped steps, as the Born charges had missed their sum rule), 4 runs (98 to 103 atoms): 965 to 1,808 s each on 16 vCPUs (AMD EPYC, Intel Xeon).", "r²SCAN+rVV10 force constants in VASP, 4 runs (98 to 103 atoms): 396 to 590 s each on 16 vCPUs (AMD EPYC, Intel Xeon).", "r²SCAN+rVV10 elastic constants in VASP, 6 runs (98 to 103 atoms): 452 to 1,041 s each on 16 vCPUs (AMD EPYC, Intel Xeon).", "HSE06 levels in VASP, 4 runs (98 to 103 atoms): 117 to 146 s each on 16 vCPUs (AMD EPYC).", "r²SCAN optical spectrum in VASP, 4 runs (98 to 103 atoms): 517 to 740 s each on 16 vCPUs (AMD EPYC)."]}